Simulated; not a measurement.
{"formula": "HgCdSeS", "space_group": "R3m", "property": "Seebeck coefficient against doping and temperature", "of": {"carriers": "electrons"}, "method": {"name": "Boltzmann equation at a constant relaxation time, on HSE06's bands with spin–orbit coupling, as our own script fitted them to its levels and r²SCAN's", "program": "The DFT code and BoltzTraP2 26.3.1", "known_error": "In our tests on five undoped semimetals at 300 K, it had the wrong sign in two, and missed the measured coefficients by 8 to 79 μV/K, while it gave another, Fe₂VAl, a false gap of about 1 eV. In later tests with the DFT code on ScAs and WSi₂, whose bands overlap by over 1 eV, it had the right signs, and missed their small coefficients by up to 7 μV/K. In our tests on 16 doped crystals with gaps under 1 eV in r²SCAN, it missed 66 measured coefficients by 20 μV/K in the median, and nine in ten by under 70."}, "notes": ["BoltzTraP2 interpolated the bands from 148 k-points that symmetry leaves distinct, and misses further points near the edges by about 2 meV.", "The undoped values hang on the gap, and the coefficient above all on the assumption that electrons and holes have the same relaxation time. At 300 and 600 K they hold only for a perfect crystal, since a real one's defects can outnumber so few carriers. At 300 K the coefficient can be tens of μV/K off, since the sums count no state over 18 kT from the Fermi level.", "Each mass is that of one parabolic band with as many electrons and the same conductivity or Seebeck coefficient. Those are of the electrons alone, and count the undoped crystal's own among them.", "The values without an axis are for grains of all orientations side by side.", "While one sign of carrier conducts, the coefficient depends on how the relaxation time changes with energy, and not on its length. The second set of values has scattering in proportion to the density of states, which in doped crystals missed measurements by more, nearly always falling short, and sometimes had the wrong sign.", "The highest power factor is sought among the dopings of 10¹⁷ to 10²¹ per cm³ that give the coefficient the carriers' own sign, and leave the Fermi level within 0.5 eV of the gap.", "Doping only moves the Fermi level in the static crystal's bands, which is crude at 10²¹ per cm³. Phonon drag and polarons are left out, and whether the crystal can be so doped or so heated isn't calculated.", "The remaining notes are on the crystal's structure and ground state.", "The ground state's two gaps alone don't show whether spin–orbit coupling has inverted the bands."], "caution": "Some of these results are doubtful; see the notes after them.", "values": {"net_doping_per_cm3": [1e+18, 1e+19, 1e+20, 1e+21], "seebeck_coefficient_microvolt_per_K": {"300 K": [-172, -55, null, null], "600 K": [-262, -106, null, null], "900 K": [-292, -150, null, null]}, "seebeck_coefficient_with_scattering_by_density_of_states_microvolt_per_K": {"300 K": [-121, -21, null, null], "600 K": [-198, -51, null, null], "900 K": [-239, -83, null, null]}, "seebeck_coefficient_by_axis_microvolt_per_K": {"a": {"300 K": [-172, -54, null, null], "600 K": [-260, -105, null, null], "900 K": [-284, -149, null, null]}, "c": {"300 K": [-174, -57, null, null], "600 K": [-265, -109, null, null], "900 K": [-309, -154, null, null]}}, "conductivity_over_relaxation_time_1e18_per_ohm_m_s": {"300 K": [0.33, 2.6, null, null], "600 K": [0.3, 2.5, null, null], "900 K": [0.3, 2.3, null, null]}, "conductivity_over_relaxation_time_by_axis_1e18_per_ohm_m_s": {"a": {"300 K": [0.36, 2.8, null, null], "600 K": [0.32, 2.6, null, null], "900 K": [0.33, 2.4, null, null]}, "c": {"300 K": [0.28, 2.2, null, null], "600 K": [0.25, 2.1, null, null], "900 K": [0.26, 2.0, null, null]}}, "undoped_seebeck_coefficient_microvolt_per_K": {"300 K": -653, "600 K": -373, "900 K": -258}, "undoped_seebeck_coefficient_with_scattering_by_density_of_states_microvolt_per_K": {"300 K": -972, "600 K": -489, "900 K": -319}, "undoped_seebeck_coefficient_by_axis_microvolt_per_K": {"a": {"300 K": -553, "600 K": -325, "900 K": -223}, "c": {"300 K": -978, "600 K": -515, "900 K": -359}}, "undoped_conductivity_over_relaxation_time_1e18_per_ohm_m_s": {"300 K": 1.1e-05, "600 K": 0.0099, "900 K": 0.13}, "undoped_conductivity_over_relaxation_time_by_axis_1e18_per_ohm_m_s": {"a": {"300 K": 1.2e-05, "600 K": 0.011, "900 K": 0.14}, "c": {"300 K": 7.6e-06, "600 K": 0.0075, "900 K": 0.097}}, "undoped_carriers_of_each_sign_per_cm3": {"300 K": 25000000000000.0, "600 K": 2.8e+16, "900 K": 4.1e+17}, "fermi_level_above_the_conduction_band_bottom_eV": {"300 K": [0.03, 0.19, null, null], "600 K": [-0.02, 0.17, null, null], "900 K": [-0.08, 0.14, null, null]}, "conductivity_mass_in_electron_masses": {"300 K": [0.084, 0.11, null, null], "600 K": [0.095, 0.11, null, null], "900 K": [0.11, 0.12, null, null]}, "seebeck_mass_in_electron_masses": {"300 K": [0.075, 0.086, null, null], "600 K": [0.081, 0.09, null, null], "900 K": [0.087, 0.095, null, null]}, "highest_power_factor_over_relaxation_time_1e10_W_per_m_K2_s": {"300 K": 1.0, "600 K": 2.9, "900 K": 5.3}, "doping_at_that_power_factor_per_cm3": {"300 K": 2e+18, "600 K": 6e+18, "900 K": 1e+19}, "seebeck_coefficient_at_that_power_factor_microvolt_per_K": {"300 K": -132, "600 K": -131, "900 K": -128}, "gap_of_these_bands_eV": 0.58}, "structure": {"cell": {"a": 4.239, "c": 20.782}, "sites": [["Hg", "3a", 0, 0, 0], ["Cd", "3a", 0, 0, 0.4917], ["Se", "3a", 0, 0, 0.6192], ["S", "3a", 0, 0, 0.1227]], "relaxed_in": "r²SCAN+rVV10", "starting_structure": "a calculated one from the Alexandria database"}, "ground_state": {"method": "r²SCAN+rVV10", "program": "dft", "energy_above_hull_meV_per_atom": 37, "magnetic_order": "none"}, "notes_on_the_results": {"notes": ["The bands are r²SCAN's, corrected by a fit to HSE06's own levels at 52 k-points. Near the edges the fit misses a point that is left out of it by about 5 meV, on average.", "The bands have a gap of 0.58 eV, against a gap of 0.13 eV in r²SCAN with spin–orbit coupling.", "Within 0.3 eV of their bottom, the conduction bands have minima at Γ (one valley).", "The undoped crystal's own electrons and holes change the coefficient by 10 μV/K or more up to 10¹⁸ per cm³ at 900 K, and the second set's often at heavier doping and lower temperature too. Those values hang on the gap, and on giving electrons and holes the same relaxation time.", "A null Seebeck coefficient at one doping is where the Fermi level would lie over 0.5 eV beyond the gap, which wasn't calculated.", "The remaining notes are on the crystal's structure and ground state.", "In r²SCAN+rVV10, a gap as narrow as this crystal's is often half the real one, or less."]}, "run_times": {"this_property": ["r²SCAN single point, 2 runs (4 atoms): 6 s (108 k-points) and 12 s (392 k-points) on 4 vCPUs (AMD EPYC).", "r²SCAN single point with band energies, 4 runs (4 atoms, 242 k-points): from 7 s (bands at 12 k-points) to 20 s (bands at 150 k-points) on 4 vCPUs (AMD EPYC), summing to 45 s.", "r²SCAN+SOC single point with band energies, 7 runs (4 atoms, 196 k-points): from 13 s (bands at 12 k-points) to 25 s (bands at 56 k-points) on 4 vCPUs (AMD EPYC), summing to 2.3 min.", "Gaussian-process model of a hybrid's correction to the bands, 3 runs: 1 s each on 4 vCPUs (Intel Xeon), summing to 3 s.", "HSE06+SOC single point with band energies, 2 runs (4 atoms, 64 k-points, light settings): 65 s (bands at 23 k-points) and 97 s (bands at 19 k-points) on 16 vCPUs.", "BoltzTraP2, band interpolation and Boltzmann transport (4 atoms, 8 bands, 148 irreducible k-points): 12 s on 4 vCPUs (Intel Xeon).", "BoltzTraP2, band interpolation and search for valleys (4 atoms, 8 bands, 148 irreducible k-points): 14 s on 4 vCPUs (Intel Xeon).", "Together these used 58 vCPU-minutes."]}}